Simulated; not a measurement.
{"formula": "Ba2HfZrN4", "space_group": "P4mm", "property": "band gap under pressure", "method": {"name": "r²SCAN, from cells of slightly less and more volume with the shape and atoms relaxed, at 0 K", "program": "dft", "known_error": "In our tests of r²SCAN on nine mostly stiff crystals without moments, the gap's dE/d ln V was on average 1.0 eV from the measured one and its dE/dP 7 meV per GPa, though a soft crystal's error per GPa can be many times that."}, "notes": ["The slopes leave out spin–orbit coupling, which can change them.", "The remaining notes are on the crystal's structure and ground state.", "The gap in r²SCAN is typically 20 to 30% too narrow, by our tests."], "structure": {"cell": {"a": 4.15, "c": 8.404}, "sites": [["Ba", "1a", 0, 0, 0], ["Ba", "1b", 0.5, 0.5, 0.3034], ["Hf", "1a", 0, 0, 0.5603], ["Zr", "1b", 0.5, 0.5, 0.7336], ["N", "1a", 0, 0, 0.3248], ["N", "1b", 0.5, 0.5, 0.9701], ["N", "2c", 0.5, 0, 0.6427]], "relaxed_in": "r²SCAN", "starting_structure": "a calculated one from the Open Quantum Materials Database"}, "values": {"gap_slope_with_pressure_meV_per_GPa": -14.9, "gap_slope_with_log_volume_eV": 1.6, "least_direct_gap_slope_with_log_volume_eV": 1.58, "hydrostatic_bulk_modulus_GPa": 107}, "ground_state": {"method": "r²SCAN", "program": "dft", "energy_above_hull_meV_per_atom": 0, "band_gap_eV": 1.57, "band_gap_with_spin_orbit_eV": 1.5, "magnetic_order": "none"}, "notes_on_the_results": {"notes": ["With 2% less and more volume (steps of 0.02 in ln V), and the shape and atoms relaxed, the pressure changes by +2.25 and −2.04 GPa, which is a bulk modulus of 107 GPa. Each 1% of volume changes a by 0.24% and c by 0.53%.", "The r²SCAN gap changes by −33 meV when squeezed and by +30 meV when stretched, so dE/d ln V is 1.60 eV and dE/dP is −14.9 meV per GPa.", "The gap stays direct, so the least direct gap has nearly the same slope."]}, "run_times": {"this_property": ["r²SCAN relaxation in a fixed cell, 7 runs (8 atoms, 294 k-points): from 28 s (3 steps) to 49 s (5 steps) on 4 vCPUs (AMD EPYC), summing to 4.5 min.", "r²SCAN single point with band energies, 3 runs (8 atoms, 64 k-points, bands at 25 k-points): 10 to 13 s each on 4 vCPUs (AMD EPYC), summing to 35 s.", "Together these used 21 vCPU-minutes."]}}